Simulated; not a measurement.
{"formula": "Sr2AgAu4Sb3", "space_group": "P-4m2", "property": "band gap", "method": {"name": "HSE06, without phonons or spin–orbit coupling, but for the values that name the coupling", "program": "dft", "known_error": "In our tests HSE06 closed several narrow gaps, of up to 0.3 eV, and an optical one of 0.75 eV. A zero can also be false where the real crystal has a lower symmetry."}, "values": {"band_gap_eV": 0.0, "band_gap_with_spin_orbit_eV": 0.0}, "structure": {"cell": {"a": 4.596, "c": 11.529}, "sites": [["Sr", "2g", 0, 0.5, 0.2535], ["Ag", "1a", 0, 0, 0], ["Au", "1c", 0.5, 0.5, 0.5], ["Au", "1d", 0, 0, 0.5], ["Au", "2g", 0, 0.5, 0.8651], ["Sb", "1b", 0.5, 0.5, 0], ["Sb", "2g", 0, 0.5, 0.6361]], "relaxed_in": "r²SCAN+rVV10", "starting_structure": "a calculated one from the Alexandria database"}, "ground_state": {"method": "r²SCAN+rVV10", "program": "dft", "energy_above_hull_meV_per_atom": 74, "band_gap_eV": 0.0, "band_gap_with_spin_orbit_eV": 0.0, "magnetic_order": "none"}, "notes_on_the_results": {"notes": ["When HSE06 is made self-consistent with spin–orbit coupling, there is still no gap."]}, "run_times": {"this_property": ["HSE06 single point with band energies (10 atoms, 72 k-points, bands at 6 k-points): 47 s on 16 vCPUs (AMD EPYC).", "r²SCAN+SOC single point with band energies (10 atoms, 100 k-points, with a search for the band edges over many further k-points): 19 s on 16 vCPUs (AMD EPYC).", "HSE06+SOC single point with band energies (10 atoms, 72 k-points, bands at 2 k-points): 4.2 min on 32 vCPUs (AMD EPYC).", "r²SCAN single point, 2 runs (10 atoms): 10 s (36 k-points) and 34 s (384 k-points) on 4 vCPUs (AMD EPYC).", "r²SCAN single point with band energies (10 atoms, 196 k-points, bands at 101 k-points): 18 s on 16 vCPUs (AMD EPYC).", "Together these used 2.7 vCPU-hours."]}}